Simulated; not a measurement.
{"formula": "Pr5Si2O8(SeO3)3F", "space_group": "P-1", "property": "refractive index and optical absorption", "method": {"name": "r²SCAN by independent particles, moved to HSE06's gap, without excitons, local fields, phonons or spin–orbit coupling", "program": "our DFT code", "known_error": "We have no test with 4f electrons held in the core, and in our tests on 54 other crystals with direct gaps over 1.2 eV, it missed the refractive index measured below the gap by 3% on average."}, "notes": ["The 4f electrons of Pr are held in the core, so every transition from or to them is missing, and the real crystal can absorb light below these onsets.", "Coordinates of k are in the reciprocal axes of the conventional cell.", "The remaining notes are on the crystal's structure and ground state.", "Pr is calculated as trivalent, with its 4f electrons held in the core, so their moment and levels are left out. Its PAW file is pslibrary's, regenerated with an added f projector that was set by agreement with VASP.", "Pr's filled 4f level can really lie above the anions' bands, and narrow the gap greatly.", "The gap in r²SCAN is usually too narrow, unless a real 4f level lies inside it."], "values": {"refractive_index_at_long_wavelengths": 1.86, "electronic_permittivity": 3.47, "refractive_index_at_589_nm": 1.89, "refractive_index_at_589_nm_by_polarisation": {"at 45° from a": 1.87, "at 54° from a": 1.89, "at 30° from c": 1.91}, "birefringence_at_long_wavelengths": 0.031, "birefringence_at_589_nm": 0.033, "abbe_number": 45, "onset_of_direct_absorption_at_1_per_μm_eV": 5.67, "onset_above_band_gap_eV": 0.09, "onset_of_direct_absorption_at_10_per_μm_eV": 6.24, "direct_absorption_at_589_nm_per_μm": 0, "efficiency_of_an_ideal_solar_cell_0.5_μm_thick_by_direct_absorption_percent": 0.0}, "structure": {"cell": {"a": 7.059, "b": 9.865, "c": 12.927, "alpha": 70.55, "beta": 76.87, "gamma": 69.47}, "sites": [["Pr", "2i", 0.0951, 0.1365, 0.3961], ["Pr", "2i", 0.298, 0.9738, 0.7365], ["Pr", "2i", 0.2983, 0.4185, 0.6228], ["Pr", "2i", 0.3107, 0.9197, 0.1441], ["Pr", "2i", 0.3524, 0.4701, 0.2605], ["Si", "2i", 0.1183, 0.7229, 0.3832], ["Si", "2i", 0.4779, 0.7941, 0.5287], ["Se", "2i", 0.0836, 0.6273, 0.8386], ["Se", "2i", 0.0869, 0.226, 0.8924], ["Se", "2i", 0.464, 0.2932, 0.0264], ["O", "2i", 0.0214, 0.9053, 0.3448], ["O", "2i", 0.0227, 0.0852, 0.8733], ["O", "2i", 0.0296, 0.6277, 0.3326], ["O", "2i", 0.0896, 0.6615, 0.5178], ["O", "2i", 0.0944, 0.8019, 0.7617], ["O", "2i", 0.0961, 0.3772, 0.2289], ["O", "2i", 0.143, 0.1614, 0.0221], ["O", "2i", 0.2456, 0.905, 0.526], ["O", "2i", 0.293, 0.5151, 0.78], ["O", "2i", 0.3224, 0.1947, 0.8112], ["O", "2i", 0.3542, 0.6904, 0.3185], ["O", "2i", 0.3626, 0.6732, 0.0881], ["O", "2i", 0.3778, 0.1703, 0.587], ["O", "2i", 0.4284, 0.1968, 0.3692], ["O", "2i", 0.4388, 0.692, 0.8711], ["O", "2i", 0.4537, 0.8987, 0.9499], ["O", "2i", 0.4916, 0.3879, 0.4418], ["F", "2i", 0.3468, 0.0482, 0.2565]], "relaxed_in": "r²SCAN", "starting_structure": "a calculated one from the Materials Project"}, "ground_state": {"method": "r²SCAN", "program": "our DFT code", "energy_above_hull_meV_per_atom": 0, "magnetic_order_without_4f_moments": "none"}, "notes_on_the_results": {"notes": ["Every transition is moved up by 1.04 eV, which makes the least direct gap 5.65 eV, as in HSE06. The band gap in HSE06 is 5.58 eV, and without phonons nothing is absorbed between the two.", "The transition across r²SCAN's least direct gap, at a point near k = (0, 0.27, −0.07), is weak: its Kane energy 2|p|²/m is 0.02 eV, as a mean over polarisations. The first transition at that point whose mean Kane energy is 1 eV or more lies 1.37 eV higher.", "Some polarisation reaches 1 per μm at 5.65 eV, and at 5.82 eV all of them do, a spread of 0.17 eV. The first polarisation lies at 31° from b and the last at 30° from c, 71° apart.", "Up to 13 eV, the mean ε₂, smoothed by 0.1 eV, has a peak of 4.6 at 9.1 eV.", "The onsets share the error of HSE06's gap. In our tests on crystals other than halides to which it gave 4 to 6 eV, HSE06 missed 14 measured band gaps by 0.4 eV on average, nearly always too narrow, and 28 edges of absorption by as much, either way."]}, "run_times": {"this_property": ["Our DFT code, HSE06 single point with band energies (56 atoms, 8 k-points, bands at 7 k-points): 13 min on 32 vCPUs (AMD EPYC).", "Our DFT code, r²SCAN single point with independent-particle optics (56 atoms, 24 k-points, 438 bands, k·p interpolation between the k-points): 1.7 min on 16 vCPUs (AMD EPYC).", "Our DFT code, r²SCAN single point with independent-particle optics (56 atoms, 24 k-points, 1 k-point for the optics, 155 empty bands): 51 s on 16 vCPUs (AMD EPYC).", "Together these used 7.8 vCPU-hours."]}}